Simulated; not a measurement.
{"property": "migration barrier, by several methods", "host": "WS2", "host_structure": "bulk 2H", "defect": "interstitial Fe", "charge": 1, "unpaired_electrons": 3, "definition": "The highest point of the lowest path that was found on which the guest can travel without end in at least one direction, counted from the defect's lowest form (a form is a relaxed local minimum), at a fixed charge and spin. As for diffusion in equilibrium, the path needn't pass through that form, though a guest that starts there has to get out of it first. The guest may take a host atom's site while that atom stays beside it (within 3.3 Å for the lowest form, unless the path has a lower one, and about 4.7 Å on the way, or 0.3 Å more in the larger cell). It leaves out the energy to form the defect, and any trapping at others. That path is r²SCAN's, for travel within the (0 0 1) plane. A rough first look in r²SCAN tried the charges +3, +2, +1 and 0, and set aside +3, for which it had no lowest form that held its carriers. This one was taken as the lowest of the rest over part of the gap. It needn't be the stable one at a given Fermi level.", "in_every_method": "The structures are r²SCAN's, in fixed supercells on the host's measured lattice (Schutte et al., 1987, doi:10.1016/0022-4596(87)90057-0), and the other methods' values are at those. A method shares the doubts of those that it builds on. There is no zero-point, thermal or spin–orbit term, and the two functionals have no added dispersion term. The number of unpaired electrons is held. A charged cell has a uniform background, and no correction, which would nearly cancel in a barrier.", "check_against_measurements": "Only the two functionals were set against measurements of anything like this defect. The search can miss a lower form or path, which no later method would mend, and a measured barrier can include trapping or be along a harder direction.", "methods": [{"method": "r²SCAN", "program": "dft", "how": "Plane-wave PAW DFT, on the host's measured lattice (Schutte et al., 1987, doi:10.1016/0022-4596(87)90057-0), with the supercell fixed and all atoms free, but for one far atom in each layer, whose two coordinates along the layer were fixed to keep the layers in register. Forms were relaxed from many starts and joined by climbing-image elastic bands, in r²SCAN at 420 eV, in 72 sites with one mean-value k-point. The search then went on from its low forms and hops in 192 sites with one mean-value k-point. In all it took 125 relaxations and 67 bands in r²SCAN. r²SCAN's barrier is from single points on the deciding structures, at 520 eV with 2×2×2 k-points. Those runs were made earlier, and aren't among the times below.", "known_error": "It missed 10 loosely measured barriers of interstitials, most in nitrides, by 0.43 eV on average (at worst 1.15 too low).", "barrier_eV": 0.49}, {"method": "HSE06", "program": "dft", "how": "r²SCAN's value, plus the change from r²SCAN to HSE06 in self-consistent single points, in 72 sites at 520 eV with one mean-value k-point.", "known_error": "With its own structures it did about as well as r²SCAN on those.", "barrier_eV": 0.39}, {"method": "RPA+ on r²SCAN's orbitals", "program": "dft", "how": "r²SCAN's value, plus the change from r²SCAN to exact exchange with random-phase correlation and a local short-range correction, evaluated once on r²SCAN's orbitals. That is for the whole cell of 72 sites at 500 eV, without the cores' correlation, at the one k-point (½, ½, 0).", "known_error": "It wasn't checked on this sort of defect, and was no nearer than r²SCAN to other guests' measured barriers. Another k-point moved its change by up to 0.24 eV in a test with a small gap, and by 0.03 or less in four others.", "barrier_eV": 0.41, "each_run_with_its_scf": ["44.2 minutes on 32 vCPUs, with 30 GiB", "39.5 minutes on 32 vCPUs, with 30 GiB"]}, {"method": "RPA+ on HSE06's orbitals", "program": "dft", "how": "HSE06's value, plus the change from HSE06 to exact exchange with random-phase correlation and a local short-range correction, evaluated once on HSE06's orbitals. That is for the whole cell of 72 sites at 500 eV, without the cores' correlation, at the one k-point (½, ½, 0).", "known_error": "It wasn't checked on this sort of defect, and was no nearer than r²SCAN to other guests' measured barriers. Other k-points moved its change by up to 0.05 eV in five hops in Si and Ge.", "doubts": ["Some of these results are doubtful; see the notes after them."], "barrier_eV": 0.37, "each_run_with_its_scf": ["62.6 minutes on 60 vCPUs, with 44 GiB", "52.9 minutes on 60 vCPUs, with 44 GiB"], "notes_on_the_results": {"doubts": ["The program warned of gap_may_close, as given below."]}}, {"method": "CCSD(T) embedded in RPA+", "program": "dft", "how": "The value in RPA+ on HSE06's orbitals, plus the change when coupled cluster with singles, doubles and perturbative triples replaces it for 47 electrons on and around 1 Fe and 4 S, in the same cell and at the same k-point. It keeps about 8 to 11 virtual natural orbitals for each occupied one, with an MP2 correction for more. The rest of the crystal stays in RPA+.", "known_error": "It wasn't checked on this sort of defect, and was no nearer than r²SCAN to other guests' measured barriers. A larger region or more virtual orbitals moved it by up to 0.03 eV in five simple closed-shell hops.", "doubts": ["Some of these results are doubtful; see the notes after them."], "barrier_eV": 0.48, "each_run_with_its_scf_and_rpa": ["129.1 minutes on 60 vCPUs, with 53 GiB", "150.8 minutes on 60 vCPUs, with 53 GiB"], "notes_on_the_results": {"doubts": ["The program warned of embedding_open_shell_cut and gap_may_close, as given below."]}}], "warnings_in_those_runs": {"gap_may_close": "In an SCF for embedding: The band gap may be spurious or overestimated because this calculation uses exact exchange with too few k-points.", "correlation_precision": "With these settings, the correlated method runs partly below double precision.", "embedding_open_shell_cut": "Energy differences, such as spin gaps, can be wrong by several tenths of an eV."}, "structures": {"about": "r²SCAN's places in the smaller cell, in Å, of the atoms near the change, at the minimum and then at the saddle, where like atoms are paired by nearness. The saddle needn't lie beside the minimum, so the arrows needn't show a single hop, and an atom's periodic image may be nearer to the guest than the place that is shown. A star marks CCSD(T)'s region.", "unit_cell_ang": [[3.153, 0.0, 0.0], [-1.577, 2.731, 0.0], [0.0, 0.0, 12.323]], "supercell_ang": [[0.0, 10.922, 0.0], [-9.459, 5.461, 0.0], [0.0, 0.0, 12.323]], "atoms": ["Fe* 0.00 0.00 0.00 → -0.73 -0.43 -0.14", "S* 0.00 0.00 -2.12 → 0.04 0.03 -2.07", "S* -0.01 -1.87 1.18 → 0.02 -1.97 1.22", "S* -1.62 0.93 1.18 → -1.69 0.99 1.22", "S* 1.62 0.93 1.18 → 1.55 0.89 1.14", "W 0.00 0.00 2.76 → -0.04 -0.03 2.72", "S -1.56 -2.72 -1.98 → -1.55 -2.70 -1.93", "S -3.14 0.01 -1.98 → -3.12 0.01 -1.93", "S -3.16 -1.82 1.15 → -3.15 -1.83 1.18"]}, "run_times": ["r²SCAN single point, in the DFT code, 2 runs (73 atoms): 26 to 29 s each on 16 vCPUs (AMD EPYC).", "HSE06 single point, in the DFT code, 2 runs (73 atoms): 299 to 312 s each on 16 vCPUs (AMD EPYC).", "RPA+ single point on r²SCAN's orbitals, in the DFT code, 2 runs (73 atoms): 2,372 to 2,654 s each on 32 vCPUs (AMD EPYC).", "RPA+ single point on HSE06's orbitals, in the DFT code, with no result, 2 runs (73 atoms): 1,310 to 1,404 s each on 32 vCPUs (AMD EPYC).", "RPA+ single point on HSE06's orbitals, in the DFT code, 2 runs (73 atoms): 3,173 to 3,756 s each on 60 vCPUs (Intel Xeon).", "CCSD(T) within RPA+ single point on HSE06's orbitals, in the DFT code, with no result, 2 runs (73 atoms): 1,340 to 1,420 s each on 32 vCPUs (AMD EPYC).", "CCSD(T) within RPA+ single point on HSE06's orbitals, in the DFT code, 2 runs (73 atoms): 7,750 to 9,051 s each on 60 vCPUs (Intel Xeon)."]}